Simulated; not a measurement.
{"formula": "CaBiO3", "space_group": "R3", "property": "surface energy and band edges", "of": {"face": "(1 0 -1 1)", "terminations": ["half a plane of Ca, with O at 0.81 Å beneath it as cut", "half a plane of Ca, with O at 0.63 Å beneath it as cut"]}, "method": {"name": "r²SCAN on a slab", "program": "dft"}, "notes": ["The cut leaves half of one plane on each side, and a face that ends in a whole plane can have very different values.", "The cut breaks 16.3 Ca–O (2.30 to 2.45 Å) and 3.3 Bi–O (2.48 Å) bonds per nm², for the two new faces together.", "The slab's two sides differ, so its energy and stress are their means, and any pair of numbers is in the order of the terminations.", "The slab is bare and stoichiometric. A learned potential (PET-OMat) chose its cut.", "The values leave out spin–orbit coupling.", "The remaining notes are on the crystal's structure and ground state.", "The gap in r²SCAN is typically 20 to 30% too narrow, by our tests."], "caution": "Some of these results are doubtful; see the notes after them.", "structure": {"cell": {"a": 5.881, "c": 14.836}, "sites": [["Ca", "3a", 0, 0, 0], ["Ca", "3a", 0, 0, 0.2218], ["Bi", "3a", 0, 0, 0.5028], ["Bi", "3a", 0, 0, 0.7159], ["O", "9b", 0.0677, 0.3403, 0.7813], ["O", "9b", 0.0711, 0.6801, 0.2821]], "relaxed_in": "r²SCAN", "starting_structure": "a calculated one from the Open Quantum Materials Database", "slab": {"atoms": 100, "thickness_A": 24.1, "surface_cell": {"a": 6.0, "b": 10.25, "gamma": 91.3}}}, "values": {"mean_surface_energy_J_per_m2": null, "ionisation_energy_eV": null, "electron_affinity_eV": null}, "ground_state": {"method": "r²SCAN", "program": "dft", "energy_above_hull_meV_per_atom": 0, "magnetic_order": "none"}, "notes_on_the_results": {"notes": ["As cut, the slab has an electric field inside, from a polar cut or from charge that passes between its sides, and it wasn't relaxed. Another termination of this face needn't have one. Such a field tilts a slab's levels, and makes its energy depend on its thickness. So its figures are unreliable, and none is given as a value."], "on_the_method": {"known_error": "None applies, since it gives no value."}}, "run_times": {"this_property": ["The learned potential PET-OMat, first guess at the structure, which DFT may not use (10 atoms): 7 s on 4 vCPUs (AMD EPYC).", "The learned potential PET-OMat, screening and relaxations of candidate slabs, 5 runs (at most 128 atoms): from 78 s (1 face) to 8.1 min (15 faces) on 16 vCPUs (AMD EPYC), summing to 16 min.", "r²SCAN single point, 27 runs: from 12 s (20 atoms, 72 k-points) to 9.2 min (100 atoms, 60 k-points, cell with vacuum) on 16 vCPUs (AMD EPYC), summing to 56 min.", "r²SCAN single point, 8 runs: from 12 s (10 atoms, 96 k-points) to 33 s (20 atoms, 40 k-points) on 4 vCPUs, summing to 2.9 min.", "r²SCAN relaxation in a fixed cell, 3 runs (cell with vacuum): from 14 s (30 atoms, 9 k-points, 7 steps) to 74 s (50 atoms, 49 k-points, 9 steps) on 16 vCPUs (AMD EPYC), summing to 1.9 min.", "HSE06 single point with band energies (10 atoms, 4×4×4 k-mesh, bands at 3 k-points): 22 s on 16 vCPUs (AMD EPYC).", "r²SCAN single point with band energies (10 atoms, 4×4×4 k-mesh, bands at 1 k-point): 6 s on 4 vCPUs (AMD EPYC).", "HSE06 single point (30 atoms, 16 k-points, cell with vacuum): 64 s on 16 vCPUs (AMD EPYC).", "Together these used 20 vCPU-hours.", "These runs were for 9 cuts of its faces together."]}}